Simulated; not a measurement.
{"formula": "CrMnRh2", "space_group": "P4/mmm", "property": "magnetic moments under pressure", "method": {"name": "r²SCAN, from cells of slightly less and more volume with the shape and atoms relaxed, at 0 K", "program": "dft", "known_error": "In our tests of r²SCAN on three strongly magnetic metals, the net moment's fall with pressure was within 12% of the measured one in two of them, but three times too small in YFe₂, and in 29 crystals whose d ln m/d ln V was 1 or more, another meta-GGA found no magnetic order in half, and typically differed by a factor of two in the rest."}, "notes": ["r²SCAN can give V, Cr or Mn moments that are too large, or that the real metal lacks, and may then make it far too soft. In one test, on ten metals in which a third or more of the atoms were of those elements and had at least 1 μB, three bulk moduli were 24 to 43% below the measured ones, and the rest within 18%.", "The remaining notes are on the crystal's structure and ground state.", "r²SCAN can give a metal moments that are too large, or that the real one lacks, and can choose the wrong order."], "structure": {"cell": {"a": 3.871, "c": 3.636}, "sites": [["Cr", "1a", 0, 0, 0], ["Mn", "1c", 0.5, 0.5, 0], ["Rh", "2e", 0, 0.5, 0.5]], "relaxed_in": "r²SCAN", "starting_structure": "a calculated one from the Alexandria database"}, "values": {"log_moment_slope_with_log_volume": 1.01, "hydrostatic_bulk_modulus_GPa": 171}, "ground_state": {"method": "r²SCAN", "program": "dft", "energy_above_hull_meV_per_atom": 0, "magnetic_order": "ferrimagnetic"}, "notes_on_the_results": {"notes": ["With 2% less and more volume (steps of 0.02 in ln V), and the shape and atoms relaxed, in the same magnetic order, the pressure changes by +3.59 and −3.26 GPa, which is a bulk modulus of 171 GPa. Each 1% of volume changes a by 0.38% and c by 0.24%.", "The integral of the spin density's size, which is 1.90 μB per atom, changes by −2.03% when squeezed and by +1.99% when stretched, so d ln m/d ln V is 1.01. The net moment changes by −0.062 and +0.066 μB per formula unit."]}, "run_times": {"this_property": ["r²SCAN relaxation in a fixed cell, 7 runs (4 atoms, 3,744 k-points, spin-polarised, 1 step): 10 to 15 s each on 16 vCPUs, summing to 89 s."]}}